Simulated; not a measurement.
{"formula": "HfPd6Cu2", "space_group": "C2/m", "property": "orbital make-up of the electronic states", "method": {"name": "r²SCAN, with Löwdin's projections of the states", "program": "our DFT code", "known_error": "In our tests on 61 crystals, our DFT code and VASP agreed within 0.05 eV on a centre and 1 point on a share nine times in ten, but another choice of orbitals often changes a share by 10 to 60% of itself, and typically moves a centre by 0.1 eV, or by 0.3 for an early metal's d and 0.7 for a metal's p."}, "notes": ["Our DFT code projects the states on free atoms' orbitals, made orthogonal by Löwdin's method, and our own script averages over energy, so counts and shares are approximate.", "A shell's centre is the mean energy of the middle 80% of its filled states, over all its element's atoms, and its marks are the means around their 10% and 90% points. Its count includes its share of the bonds, so a formally empty shell has one too.", "Energies are from the Fermi level, and states are counted down to −12 eV, or −17 for Hf 5d. A shell may have gaps between its marks, so its centre is a mean and needn't be a level. Weight in a distant band can pull a mark far out, and the centre too.", "Densities of states are of both spins, and are converged to about 5%, except beside narrow peaks and in dips. Those at the Fermi level are averaged over about 0.1 eV, so beside a steep edge they take in its tail.", "The rest of the states lies in shells that aren't named, such as most elements' outer s, or in no orbital, as between the atoms. Most metals' empty p shells aren't projected on, so their neighbours' counts and shares take in part of that weight.", "These states are calculated without spin–orbit coupling, which would split Hf 5d."], "structure": {"cell": {"a": 8.572, "b": 3.959, "c": 8.151, "beta": 106.58}, "sites": [["Hf", "2a", 0, 0, 0], ["Pd", "4i", 0.0064, 0, 0.3256], ["Pd", "4i", 0.3353, 0, 0.4464], ["Pd", "4i", 0.3377, 0, 0.1122], ["Cu", "4i", 0.321, 0, 0.7672]], "relaxed_in": "r²SCAN", "starting_structure": "a calculated one from the Alexandria database"}, "values": {"filled_shells": {"Hf 5d": {"electrons_per_atom": 2.8, "centre_eV": -3.42, "lower_mark_eV": -5.3, "upper_mark_eV": -1.0}, "Pd 4d": {"electrons_per_atom": 9.3, "centre_eV": -2.98, "lower_mark_eV": -4.9, "upper_mark_eV": -0.9}, "Cu 3d": {"electrons_per_atom": 9.7, "centre_eV": -2.49, "lower_mark_eV": -4.1, "upper_mark_eV": -1.3}}, "states_at_the_fermi_level_per_eV_per_atom": 0.33, "mean_states_per_eV_per_atom_in_ranges_from_the_fermi_level": {"−1.5 to 0 eV": 1.14, "−0.3 to 0 eV": 0.44, "0 to 0.3 eV": 0.34, "0 to 1.5 eV": 0.38}, "shares_at_the_fermi_level_percent": {"Pd 4d": 55, "Hf 5d": 12, "Cu 3d": 6, "the rest": 27}, "states_at_the_fermi_level_per_eV_per_atom_of_its_element": {"Hf 5d": 0.36, "Pd 4d": 0.27, "Cu 3d": 0.093}}, "ground_state": {"method": "r²SCAN", "program": "our DFT code", "energy_above_hull_meV_per_atom": 75, "magnetic_order": "none"}, "notes_on_the_results": {"notes": ["Within 1.5 eV of the Fermi level the density of states, per eV and atom and averaged over about 0.1 eV, is highest (1.78) at the lower end of that range. Within 1.5 eV of the Fermi level it is lowest (0.29) at +1.10 eV."]}, "run_times": {"this_property": ["Our DFT code, r²SCAN single point with density of states (9 atoms, 500 k-points, 2,916-point k-mesh for the density of states): 59 s on 16 vCPUs (AMD EPYC)."]}}